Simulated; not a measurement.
{"formula": "SrCuP", "space_group": "P6_3/mmc", "property": "Seebeck coefficient against doping and temperature", "of": {"carriers": "electrons"}, "method": {"name": "Boltzmann equation at a constant relaxation time, on r²SCAN's bands with spin–orbit coupling", "program": "The DFT code and BoltzTraP2 26.3.1", "known_error": "In our tests on six undoped semimetals at 300 K, it had the wrong sign in four, and missed the measured coefficients by 9 to 177 μV/K. In later tests with the DFT code on ScAs and WSi₂, whose bands overlap by over 1 eV, it had the right signs, and missed their small coefficients by up to 7 μV/K. Our only test on a doped crystal whose bands overlap by over 0.1 eV in r²SCAN was Cu₃SbSe₄, which is really a semiconductor, and there it missed measured coefficients by up to 340 μV/K. Our checks add no k-points between the lines that a note describes, so a value can occasionally be off by several times what they show, above all where many bands cross near an edge, as in a supercell."}, "notes": ["Each mass is that of one parabolic band with as many electrons and the same conductivity or Seebeck coefficient. Those are of the electrons alone, and count the undoped crystal's own among them.", "The values without an axis are for grains of all orientations side by side.", "While one sign of carrier conducts, the coefficient depends on how the relaxation time changes with energy, and not on its length. The second set of values has scattering in proportion to the density of states, which in doped crystals missed measurements by more, nearly always falling short, and sometimes had the wrong sign. Among undoped semimetals it had the measured sign in CoSi, NbP, NbAs, TaAs and ScAs, but on r²SCAN's bands not in Fe₂VAl.", "Doping only moves the Fermi level in the static crystal's bands, which is crude at 10²¹ per cm³. Phonon drag and polarons are left out, and whether the crystal can be so doped or so heated isn't calculated."], "caution": "Some of these results are doubtful; see the notes after them.", "values": {"net_doping_per_cm3": [1e+18, 1e+19, 1e+20, 1e+21], "seebeck_coefficient_microvolt_per_K": {"300 K": [2, -3, -46, -44], "600 K": [13, 9, -34, -82], "900 K": [17, 14, -17, -105]}, "seebeck_coefficient_with_scattering_by_density_of_states_microvolt_per_K": {"300 K": [81, 80, 49, -17], "600 K": [75, 75, 72, -23], "900 K": [67, 67, 69, 1]}, "seebeck_coefficient_by_axis_microvolt_per_K": {"a": {"300 K": [7, 1, -41, -43], "600 K": [20, 16, -26, -80], "900 K": [27, 24, -6, -100]}, "c": {"300 K": [-41, -47, -81, -51], "600 K": [-58, -63, -101, -97], "900 K": [-82, -86, -113, -133]}}, "conductivity_over_relaxation_time_1e18_per_ohm_m_s": {"300 K": [8.4, 8.4, 9.4, 38], "600 K": [13, 13, 13, 37], "900 K": [19, 18, 18, 37]}, "conductivity_over_relaxation_time_by_axis_1e18_per_ohm_m_s": {"a": {"300 K": [11, 11, 12, 49], "600 K": [18, 18, 18, 47], "900 K": [25, 25, 25, 47]}, "c": {"300 K": [2.3, 2.4, 3.2, 17], "600 K": [3.6, 3.6, 4.2, 17], "900 K": [5.1, 5.1, 5.7, 17]}}, "undoped_seebeck_coefficient_microvolt_per_K": {"300 K": 3, "600 K": 14, "900 K": 17}, "undoped_seebeck_coefficient_with_scattering_by_density_of_states_microvolt_per_K": {"300 K": 81, "600 K": 74, "900 K": 67}, "undoped_seebeck_coefficient_by_axis_microvolt_per_K": {"a": {"300 K": 7, "600 K": 21, "900 K": 27}, "c": {"300 K": -40, "600 K": -58, "900 K": -82}}, "undoped_conductivity_over_relaxation_time_1e18_per_ohm_m_s": {"300 K": 8.4, "600 K": 13, "900 K": 19}, "undoped_conductivity_over_relaxation_time_by_axis_1e18_per_ohm_m_s": {"a": {"300 K": 11, "600 K": 18, "900 K": 25}, "c": {"300 K": 2.3, "600 K": 3.6, "900 K": 5.1}}, "undoped_carriers_of_each_sign_per_cm3": {"300 K": 5.7e+19, "600 K": 9.5e+19, "900 K": 1.5e+20}, "fermi_level_above_the_conduction_band_bottom_eV": {"300 K": [0.02, 0.02, 0.05, 0.23], "600 K": [0.0, 0.0, 0.03, 0.21], "900 K": [-0.03, -0.02, 0.01, 0.19]}, "conductivity_mass_in_electron_masses": {"300 K": [0.59, 0.6, 0.61, 0.74], "600 K": [0.65, 0.65, 0.66, 0.77], "900 K": [0.72, 0.72, 0.73, 0.82]}, "seebeck_mass_in_electron_masses": {"300 K": [1.4, 1.4, 1.4, 1.5], "600 K": [1.5, 1.5, 1.5, 1.5], "900 K": [1.5, 1.5, 1.5, 1.6]}, "highest_power_factor_over_relaxation_time_1e10_W_per_m_K2_s": {"300 K": 8.4, "600 K": 25, "900 K": 41}, "doping_at_that_power_factor_per_cm3": {"300 K": 6e+20, "600 K": 1e+21, "900 K": 1e+21}, "seebeck_coefficient_at_that_power_factor_microvolt_per_K": {"300 K": -59, "600 K": -82, "900 K": -105}, "overlap_of_these_bands_eV": 0.13}, "structure": {"cell": {"a": 4.103, "c": 8.514}, "sites": [["Sr", "2a", 0, 0, 0], ["Cu", "2c", "1/3", "2/3", 0.25], ["P", "2d", "1/3", "2/3", 0.75]], "relaxed_in": "r²SCAN", "starting_structure": "a calculated one from the Materials Project"}, "ground_state": {"method": "r²SCAN", "program": "dft", "energy_above_hull_meV_per_atom": 0, "magnetic_order": "none"}, "notes_on_the_results": {"notes": ["The undoped crystal's own electrons and holes change the coefficient by 10 μV/K or more up to 10²⁰ per cm³ at 300 K, up to 10²⁰ at 600 K and up to 10²¹ at 900 K, and the second set's often at heavier doping and lower temperature too. Those values, of which some even have their sign reversed, hang on the overlap, and on giving electrons and holes the same relaxation time. r²SCAN can close a real gap. HSE06 gives these bands a gap of 0.35 eV.", "The bands have an overlap of 0.13 eV, against an overlap of 0.12 eV without spin–orbit coupling. A narrow gap or an overlap can change much with the method, and these results with it.", "Within 0.3 eV of their bottom, the conduction bands have minima at M (3 valleys). Valleys with a barrier of under 15 meV between them count as one. Where two bands cross, the interpolation can make the crossing look like a valley.", "The sums count the calculated bands' states within 1.2 eV of the band edges, with BoltzTraP2's limit on the Fermi function's argument (fd._FD_XMAX) set to 60. For the second set, our script finds the mean squared velocity at each energy in bins of 0.005 meV, on up to eight randomly shifted k-meshes.", "BoltzTraP2 interpolated the bands from 295 k-points that symmetry leaves distinct, and misses further points near the edges by about 2 meV. The crystal's lattice planes lie up to 8.5 Å apart, so each k-point near a band edge was put on a line of 20 across the zone, at right angles to those planes. As a check, the sums were repeated with lines of half as many, and with a Fourier series that is smoother from one line to the next, and on a coarser mesh of the interpolated bands, each time with other random shifts. That changes the given tables of Seebeck coefficients and conductivities by 3% or less, with a coefficient's size taken as at least 86 μV/K and at most 500.", "If the real crystal has a gap, even HSE06 may leave it too narrow or closed, since the structure was relaxed without one, which can move the bonds that set it.", "The undoped values hang on the overlap, and the coefficient above all on the assumption that electrons and holes have the same relaxation time.", "The highest power factor is sought among the dopings of 10¹⁷ to 10²¹ per cm³ that give the coefficient the carriers' own sign, and leave the Fermi level within 0.5 eV of the overlap. At 600 and 900 K it is still rising at one of those limits. At 300 and 600 K its coefficient is under 100 μV/K in size, so the carriers' own conduction of heat would leave a poor thermoelectric.", "The remaining notes are on the crystal's structure and ground state.", "The ground state's bands, in r²SCAN, touch or overlap only slightly, and that functional can close a real gap."]}, "run_times": {"this_property": ["r²SCAN+SOC single point with band energies, 3 runs (6 atoms, 500 k-points): from 9 s (bands at 36 k-points) to 16 s (bands at 78 k-points) on 16 vCPUs (AMD EPYC), summing to 39 s.", "r²SCAN+SOC single point with band energies (6 atoms, 500 k-points, bands at 136 k-points): 46 s on 4 vCPUs (Intel Xeon).", "BoltzTraP2, band interpolation and Boltzmann transport, 4 runs (6 atoms, 6 bands): from 12 s to 34 s (both of those: 295 irreducible k-points) on 4 vCPUs (AMD EPYC), summing to 73 s.", "BoltzTraP2, band interpolation and search for valleys (6 atoms, 6 bands, 165 irreducible k-points): 3 s on 4 vCPUs (AMD EPYC).", "Together these used 19 vCPU-minutes."]}}